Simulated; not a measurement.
{"formula": "Ag2Cl6F", "space_group": "C2/c", "property": "orbital make-up of the electronic states", "method": {"name": "r²SCAN+rVV10, with Löwdin's projections of the states", "program": "our DFT code", "known_error": "In our tests on 61 crystals, our DFT code and VASP agreed within 0.05 eV on a centre and 1 point on a share nine times in ten, but another choice of orbitals often changes a share by 10 to 60% of itself, and typically moves a centre by 0.1 eV, or by 0.3 for an early metal's d and 0.7 for a metal's p."}, "notes": ["Our DFT code projects the states on free atoms' orbitals, made orthogonal by Löwdin's method, and our own script averages over energy, so counts and shares are approximate.", "A shell's centre is the mean energy of the middle 80% of its filled states, over all its element's atoms, and its marks are the means around their 10% and 90% points. Its count includes its share of the bonds, so a formally empty shell has one too.", "What a shell has below the lowest energy that is counted, as in the 2s bands of N, O and F, is left out, so its count can be short.", "Energies are from the Fermi level, and states are counted down to −12 eV. A shell may have gaps between its marks, so its centre is a mean and needn't be a level. Weight in a distant band can pull a mark far out, and the centre too.", "Densities of states are of both spins, and are converged to about 5%, except beside narrow peaks and in dips. Those at the Fermi level are averaged over about 0.1 eV, so beside a steep edge they take in its tail.", "The rest of the states lies in shells that aren't named, such as most elements' outer s, or in no orbital, as between the atoms. Most metals' empty p shells aren't projected on, so their neighbours' counts and shares take in part of that weight."], "caution": "The crystal's structure or ground state is in some doubt; see the notes after the results.", "values": {"filled_shells": {"Ag 4d": {"electrons_per_atom": 9.4, "centre_eV": -3.88, "lower_mark_eV": -5.6, "upper_mark_eV": -1.8}, "Cl 3p": {"electrons_per_atom": 5.2, "centre_eV": -2.43, "lower_mark_eV": -5.2, "upper_mark_eV": -0.6}, "F 2p": {"electrons_per_atom": 5.6, "centre_eV": -3.82, "lower_mark_eV": -6.5, "upper_mark_eV": -2.0}}, "states_at_the_fermi_level_per_eV_per_atom": 0.5, "mean_states_per_eV_per_atom_in_ranges_from_the_fermi_level": {"−1.5 to 0 eV": 0.92, "−0.3 to 0 eV": 0.27, "0 to 0.3 eV": 0.36, "0 to 1.5 eV": 0.22}, "shares_at_the_fermi_level_percent": {"Cl 3p": 67, "Ag 4d": 28, "F 2p": 2, "the rest": 3}, "states_at_the_fermi_level_per_eV_per_atom_of_its_element": {"Ag 4d": 0.63, "Cl 3p": 0.51, "F 2p": 0.086}}, "structure": {"cell": {"a": 12.103, "b": 10.284, "c": 7.373, "beta": 103.46}, "sites": [["Ag", "8f", 0.1674, 0.1581, 0.3144], ["Cl", "8f", 0.0825, 0.4983, 0.8193], ["Cl", "8f", 0.1533, 0.2327, 0.6161], ["Cl", "8f", 0.1782, 0.0927, 0.017], ["F", "4e", 0, 0.1033, 0.25]], "relaxed_in": "r²SCAN+rVV10", "starting_structure": "a calculated one from the Alexandria database"}, "ground_state": {"method": "r²SCAN+rVV10", "program": "our DFT code", "energy_above_hull_meV_per_atom": 106, "magnetic_order": "none"}, "notes_on_the_results": {"notes": ["Within 1.5 eV of the Fermi level the density of states, per eV and atom and averaged over about 0.1 eV, is highest (1.72) at −0.50 eV. It stays above half of that from −0.68 to −0.38 eV. Within 1.5 eV of the Fermi level it is lowest (0.000) at the upper end of that range.", "The remaining notes are on the crystal's structure and ground state.", "The crystal's relaxation moved far from the starting structure.", "By the formula's charges, there are holes on its Ag or its anions, which r²SCAN+rVV10 may spread too far. So the real crystal may have moments or a gap, as most other salts with such holes do in our calculations."]}, "run_times": {"this_property": ["Our DFT code, r²SCAN+rVV10 single point with density of states (18 atoms, 5×5×5 k-mesh, 9×9×9 k-mesh for the density of states): 2.2 min on 16 vCPUs (Intel Xeon)."]}}